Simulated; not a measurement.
{"molecule": "isoprene", "what": "How 2-methyl-1,3-butadiene ionises, takes up an electron and breaks into ions, in the gas", "formula": "C5H8", "smiles": "C=CC(C)=C", "about": "Each species is calculated as one molecule in vacuum, in its lowest form found. Molecules are chosen to fill series, and some have never been made.", "series": ["The ions of unsaturated hydrocarbons, in the gas", "Ions by the loss of CH3 from unsaturated hydrocarbons, in the gas", "Ions by the loss of H from unsaturated hydrocarbons, in the gas", "Ions by the loss of C2H3 from unsaturated hydrocarbons, in the gas"], "method": {"program": "PySCF 2.15.1, with density fitting. Our own code converges most of its orbitals, by direct minimisation, moves the atoms, and does some of its sums in a faster order.", "structures": "Relaxed in ωB97X-D3(BJ) and def2-TZVP (def2-SVP on C and H past 12 atoms), with core potentials beyond Kr, and with diffuse s and p functions for an anion. Differences of its forces gave the harmonic vibrations. Hirshfeld's charges and spins rest on spherical, spin-restricted Hartree–Fock atoms in their ground configurations, with fractional fillings.", "search": "A neutral's shapes, conformers and spins were searched with the learned potential OrbMol-v2, and then with DFT. Each ion was relaxed in its likely spins, first in def2-SVP, from the neutral's structure, from forms that the potential proposed and, with up to 8 atoms, from stretched and bent ones. It's the lowest form that any start reached, even if its bonds changed. Other isomers weren't searched for, and may lie lower. For CH2CHC(CH2)2⁺, a low form with other bonds that the search had passed over was then tried in ωB97M-V. Whatever its spin, such a further form is given only if, with the shared terms, it's over 0.05 eV below the first in ωB97M-V, and below it in another functional too.", "energies": "Differences of single points on those structures, with all electrons and scalar relativity (X2C), in x2c-TZVPPall with diffuse s, p and d functions (on H, x2c-TZVPall with a diffuse s). Each electronic state is the lowest found in ωB97X-D3(BJ), and the other methods start from it. Open shells are unrestricted, and so is a singlet where that was found to lower it. The main method is ωB97M-V, whose VV10 term is added after convergence, and B2GP-PLYP is a double hybrid. Each species has the spin that is lowest in ωB97M-V, unless all three other functionals put another lower. PBE0, and r²SCAN more so, tend to spread a hole or an extra electron too widely, which makes such ions too stable. An anion counts only if it holds its electron, in ωB97M-V and at its own structure, since the energy of one that doesn't depends on the basis.", "CCSD(T)": "On BHandHLYP's determinant of the same state, in x2c-QZVPPall with diffuse s to f functions (on H, x2c-TZVPPall with diffuse s and p). The empty orbitals are cut to the natural ones with fillings over about 10⁻⁴, and MP2 adds the rest. The valence is correlated, with the outer core of groups 1 to 12 and the filled d shell of groups 13 and 14. It isn't extrapolated to a complete basis.", "shared_terms": "Every method's value includes the same spin–orbit shift, from two-component X2C with Boettger's screening, in a split-valence basis, with 30% exact and 70% non-collinear Slater exchange, whose spin part is scaled where a transition metal's spin would otherwise change. In tests that scaling itself lowered a state by up to 0.14 eV (2% of an ionisation energy), and which states had it isn't recorded. The shift can also miss much of a degenerate level's lowering, which matters most in small radicals of heavy metals. Adiabatic values and thresholds are for 0 K, with the same unscaled zero-point energies. Vertical ones have none. An affinity is positive where the anion lies below the neutral.", "neutrals_whose_search_was_refined_in_PBE0-D3(BJ)_in_dft": ["CH3", "C2H3"]}, "checks_against_measurements": ["On 58 measured vertical ionisation energies of main-group molecules (all closed-shell, and mostly halides, hydrides and organics), ωB97M-V is off by a mean of 0.14 eV (1.3%), which passes the limit of 3% that was set beforehand, as do its trends. Its mean signed error is -0.7%, and its largest is 0.64 eV. Its differences between related molecules are 8% off, and 123 of the 123 that are clearly not zero have the right sign. The other methods' mean errors are PBE0-D3(BJ) 2.6% on 58, r²SCAN-D4 3.9% on 58, B2GP-PLYP-D3(BJ) 1.5% on 58, CCSD(T) 0.8% on 57.", "On 34 measured adiabatic ionisation energies of main-group molecules (mostly small hydrides, halides and alkyls, and none of Ga, In, Sn or Zn), ωB97M-V is off by a mean of 0.16 eV (1.6%), which passes the limit of 3% that was set beforehand, as do its trends. Its mean signed error is -1.5%, and its largest is 0.49 eV. Its differences between related molecules are 6% off, and 62 of the 63 that are clearly not zero have the right sign. The other methods' mean errors are PBE0-D3(BJ) 2.0% on 52, r²SCAN-D4 2.6% on 52, B2GP-PLYP-D3(BJ) 1.4% on 52, CCSD(T) 0.7% on 52. Cases that ωB97M-V was probably fitted to don't count for it.", "On 16 measured thresholds of dissociative ionisation (of halomethanes, three hydrides and three carbonyls), ωB97M-V is off by a mean of 0.25 eV (2.1%), which passes the limit of 3% that was set beforehand, as do its trends. Its mean signed error is -2.1%, and its largest is 0.86 eV. Its differences between related molecules are 8% off, and 20 of the 21 that are clearly not zero have the right sign. The other methods' mean errors are PBE0-D3(BJ) 0.8% on 16, r²SCAN-D4 2.1% on 16, B2GP-PLYP-D3(BJ) 4.0% on 16, CCSD(T) 1.0% on 14.", "Vertical affinities and the other thresholds have no check of their own."], "check_of_the_search": "120 of these molecules, of up to 25 atoms, were drawn at random and calculated again from other starts, with twice the search. Of 63 main-group ones, 59 kept their ionisation energies and adiabatic affinity within 0.05 eV (about 0.5% of an ionisation energy), and in 1 a value changed by over 0.2 eV or only one search found the ion. Of 57 with a transition metal, 54 kept their ionisation energies and adiabatic affinity within 0.05 eV (about 0.5% of an ionisation energy), and in none a value changed by over 0.2 eV or only one search found the ion.", "check_in_a_second_code": "Psi4 1.11 repeated ωB97M-V's single points for 56 small molecules drawn at random, from its own first guess and with no search for the electronic state. Of 99 adiabatic ionisation energies and affinities, 88 agree within 0.02 eV (about 0.2% of an ionisation energy, or 1% of an affinity), and 9 differ by over 0.1 eV. In 8 of those Psi4's total energies are the higher, as they would be if it stopped in a higher state. The median difference is 0.3 meV. ", "doubts": ["Some of these results are doubtful; see the notes after them."], "ionisation": {"vertical_ionisation_energy": {"eV": {"ωB97M-V": 8.76, "PBE0-D3(BJ)": 8.66, "r²SCAN-D4": 8.59, "B2GP-PLYP-D3(BJ)": 8.82, "CCSD(T)": 9.06}, "agreement": "They agree on its sign, and span 0.47 eV (5% of ωB97M-V's).", "of_which_eV": {"spin–orbit": 0.0}}, "adiabatic_ionisation_energy": {"eV": {"ωB97M-V": 8.55, "PBE0-D3(BJ)": 8.45, "r²SCAN-D4": 8.37, "B2GP-PLYP-D3(BJ)": 8.61, "CCSD(T)": 8.82}, "agreement": "They agree on its sign, and span 0.45 eV (5% of ωB97M-V's).", "of_which_eV": {"zero-point": -0.04, "spin–orbit": 0.0}}, "the_ion's_relaxation_from_the_neutral's_structure_in_ωB97M-V_eV": -0.17, "the_orbital_that_is_emptied_in_ωB97M-V": {"percent_on": {"C 2p": 96}, "rms_radius_Å": 1.9, "without_that_electron_it_is_a": "doublet"}}, "attachment": {"notes": ["At the neutral's structure, isoprene⁻ isn't bound in these calculations, so no vertical affinity is given.", "No form of isoprene⁻ was found that holds its electron and lies less than 1 eV above isoprene, in ωB97X-D3(BJ) and without zero-point energy."]}, "breaking": {"a_threshold_is": "The least energy that an electron has to bring, for two parts at rest in their lowest forms. An ion can appear later than that, since no barrier or rate of breaking is calculated, and attachment happens only at the molecule's resonances, which aren't calculated either. A negative threshold means that the step gives out energy. To break a bond into neutrals or an ion pair, an electron usually has to excite the molecule first, which can take several eV more than the energy given. Only the breaks that are listed were calculated, and another, such as one within a ligand or the loss of H2 or HX, may need less.", "breaks": [{"parts": [{"species": "CH2CHCCH2", "spins": {"CH2CHCCH2": "doublet", "CH2CHCCH2⁺": "singlet", "CH2CHCCH2⁻": "singlet"}, "in_ωB97M-V_eV": {"adiabatic ionisation energy": 7.41, "adiabatic electron affinity": 0.69}}, {"species": "CH3", "name": "methyl radical", "spins": {"CH3": "doublet", "CH3⁺": "singlet", "CH3⁻": "singlet"}, "in_ωB97M-V_eV": {"adiabatic ionisation energy": 9.74, "adiabatic electron affinity": 0.05}}], "thresholds": [{"bond dissociation energy at 0 K": "isoprene → CH2CHCCH2 + CH3", "eV": {"ωB97M-V": 3.82, "PBE0-D3(BJ)": 3.7, "r²SCAN-D4": 3.41, "B2GP-PLYP-D3(BJ)": 3.81, "CCSD(T)": 3.91}, "agreement": "They agree on its sign, and span 0.50 eV (13% of ωB97M-V's).", "of_which_eV": {"zero-point": -0.37, "spin–orbit": 0.0}}, {"dissociative ionisation": "e⁻ + isoprene → CH2CHCCH2⁺ + CH3 + 2 e⁻", "eV": {"ωB97M-V": 11.23, "PBE0-D3(BJ)": 11.29, "r²SCAN-D4": 11.07, "B2GP-PLYP-D3(BJ)": 11.21, "CCSD(T)": 11.44}, "agreement": "They agree on its sign, and span 0.37 eV (3% of ωB97M-V's).", "of_which_eV": {"zero-point": -0.33, "spin–orbit": 0.0}, "dissociation_energy_of_isoprene⁺_into_these_in_ωB97M-V_eV": 2.68}, {"dissociative ionisation": "e⁻ + isoprene → CH2CHCCH2 + CH3⁺ + 2 e⁻", "eV": {"ωB97M-V": 13.55, "PBE0-D3(BJ)": 13.69, "r²SCAN-D4": 13.56, "B2GP-PLYP-D3(BJ)": 13.59, "CCSD(T)": 13.72}, "agreement": "They agree on its sign, and span 0.17 eV (1% of ωB97M-V's).", "of_which_eV": {"zero-point": -0.33, "spin–orbit": 0.0}, "dissociation_energy_of_isoprene⁺_into_these_in_ωB97M-V_eV": 5.0}, {"dissociative attachment": "e⁻ + isoprene → CH2CHCCH2⁻ + CH3", "eV": {"ωB97M-V": 3.13, "PBE0-D3(BJ)": 3.15, "r²SCAN-D4": 2.9, "B2GP-PLYP-D3(BJ)": 3.11, "CCSD(T)": 3.16}, "agreement": "They agree on its sign, and span 0.26 eV (8% of ωB97M-V's).", "of_which_eV": {"zero-point": -0.39, "spin–orbit": 0.0}}, {"dissociative attachment": "e⁻ + isoprene → CH2CHCCH2 + CH3⁻", "eV": {"ωB97M-V": 3.77, "PBE0-D3(BJ)": 3.77, "r²SCAN-D4": 3.54, "B2GP-PLYP-D3(BJ)": 3.86, "CCSD(T)": 3.86}, "agreement": "They agree on its sign, and span 0.32 eV (8% of ωB97M-V's).", "of_which_eV": {"zero-point": -0.4, "spin–orbit": 0.0}}, {"ion pair": "e⁻ + isoprene → CH2CHCCH2⁺ + CH3⁻ + e⁻", "eV": {"ωB97M-V": 11.17, "PBE0-D3(BJ)": 11.36, "r²SCAN-D4": 11.2, "B2GP-PLYP-D3(BJ)": 11.26, "CCSD(T)": 11.39}, "agreement": "They agree on its sign, and span 0.22 eV (2% of ωB97M-V's).", "of_which_eV": {"zero-point": -0.36, "spin–orbit": 0.0}}]}, {"parts": [{"species": "CH2CHC(CH2)2", "spins": {"CH2CHC(CH2)2": "doublet", "CH2CHC(CH2)2⁺": "singlet", "CH2CHC(CH2)2⁻": "singlet"}, "in_ωB97M-V_eV": {"adiabatic electron affinity": 0.66}, "notes": ["CH2CHC(CH2)2⁺ has 1 new C–C contact at a bonding distance (1.53 Å).", "In ωB97M-V a singlet form of CH2CHC(CH2)2⁺ with the neutral's bonds lies 0.02 eV higher at 0 K, and gives an ionisation energy of 7.83 eV."]}, {"species": "H", "name": "hydrogen atom", "spins": {"H": "doublet", "H⁺": "singlet", "H⁻": "singlet"}, "in_ωB97M-V_eV": {"adiabatic ionisation energy": 13.45, "adiabatic electron affinity": 0.76}}], "thresholds": [{"bond dissociation energy at 0 K": "isoprene → CH2CHC(CH2)2 + H", "eV": {"ωB97M-V": 3.82, "PBE0-D3(BJ)": 3.67, "r²SCAN-D4": 3.58, "B2GP-PLYP-D3(BJ)": 3.81, "CCSD(T)": 3.86}, "agreement": "They agree on its sign, and span 0.28 eV (7% of ωB97M-V's).", "of_which_eV": {"zero-point": -0.39, "spin–orbit": 0.0}}, {"dissociative ionisation": "e⁻ + isoprene → CH2CHC(CH2)2⁺ (rearranged) + H + 2 e⁻", "eV": {"ωB97M-V": 11.63, "PBE0-D3(BJ)": 11.51, "r²SCAN-D4": 11.59, "B2GP-PLYP-D3(BJ)": 11.68, "CCSD(T)": 11.94}, "agreement": "They agree on its sign, and span 0.43 eV (4% of ωB97M-V's).", "of_which_eV": {"zero-point": -0.34, "spin–orbit": 0.0}, "dissociation_energy_of_isoprene⁺_into_these_in_ωB97M-V_eV": 3.07}, {"dissociative ionisation": "e⁻ + isoprene → CH2CHC(CH2)2 + H⁺ + 2 e⁻", "eV": {"ωB97M-V": 17.27, "PBE0-D3(BJ)": 17.3, "r²SCAN-D4": 17.19, "B2GP-PLYP-D3(BJ)": 17.38, "CCSD(T)": 17.47}, "agreement": "They agree on its sign, and span 0.28 eV (2% of ωB97M-V's).", "of_which_eV": {"zero-point": -0.39, "spin–orbit": 0.0}, "dissociation_energy_of_isoprene⁺_into_these_in_ωB97M-V_eV": 8.72}, {"dissociative attachment": "e⁻ + isoprene → CH2CHC(CH2)2⁻ + H", "eV": {"ωB97M-V": 3.16, "PBE0-D3(BJ)": 3.08, "r²SCAN-D4": 3.04, "B2GP-PLYP-D3(BJ)": 3.12, "CCSD(T)": 3.19}, "agreement": "They agree on its sign, and span 0.15 eV (5% of ωB97M-V's).", "of_which_eV": {"zero-point": -0.45, "spin–orbit": 0.0}}, {"dissociative attachment": "e⁻ + isoprene → CH2CHC(CH2)2 + H⁻", "eV": {"ωB97M-V": 3.05, "PBE0-D3(BJ)": 3.08, "r²SCAN-D4": 2.9, "B2GP-PLYP-D3(BJ)": 3.3, "CCSD(T)": 3.14}, "agreement": "They agree on its sign, and span 0.40 eV (13% of ωB97M-V's).", "of_which_eV": {"zero-point": -0.39, "spin–orbit": 0.0}}, {"ion pair": "e⁻ + isoprene → CH2CHC(CH2)2⁺ (rearranged) + H⁻ + e⁻", "eV": {"ωB97M-V": 10.86, "PBE0-D3(BJ)": 10.93, "r²SCAN-D4": 10.91, "B2GP-PLYP-D3(BJ)": 11.18, "CCSD(T)": 11.22}, "agreement": "They agree on its sign, and span 0.36 eV (3% of ωB97M-V's).", "of_which_eV": {"zero-point": -0.34, "spin–orbit": 0.0}}]}, {"parts": [{"species": "CH3CCH2", "spins": {"CH3CCH2": "doublet", "CH3CCH2⁺": "singlet", "CH3CCH2⁻": "singlet"}, "in_ωB97M-V_eV": {"adiabatic ionisation energy": 7.34, "adiabatic electron affinity": 0.65}}, {"species": "C2H3", "name": "vinyl radical", "spins": {"C2H3": "doublet", "C2H3⁺": "singlet", "C2H3⁻": "singlet"}, "in_ωB97M-V_eV": {"adiabatic ionisation energy": 8.45, "adiabatic electron affinity": 0.7}}], "thresholds": [{"bond dissociation energy at 0 K": "isoprene → CH3CCH2 + C2H3", "eV": {"ωB97M-V": 4.78, "PBE0-D3(BJ)": 4.69, "r²SCAN-D4": 4.44, "B2GP-PLYP-D3(BJ)": 4.77, "CCSD(T)": 4.81}, "agreement": "They agree on its sign, and span 0.37 eV (8% of ωB97M-V's).", "of_which_eV": {"zero-point": -0.31, "spin–orbit": 0.0}}, {"dissociative ionisation": "e⁻ + isoprene → CH3CCH2⁺ + C2H3 + 2 e⁻", "eV": {"ωB97M-V": 12.12, "PBE0-D3(BJ)": 12.2, "r²SCAN-D4": 11.98, "B2GP-PLYP-D3(BJ)": 12.24, "CCSD(T)": 12.37}, "agreement": "They agree on its sign, and span 0.39 eV (3% of ωB97M-V's).", "of_which_eV": {"zero-point": -0.37, "spin–orbit": 0.0}, "dissociation_energy_of_isoprene⁺_into_these_in_ωB97M-V_eV": 3.57}, {"dissociative ionisation": "e⁻ + isoprene → CH3CCH2 + C2H3⁺ + 2 e⁻", "eV": {"ωB97M-V": 13.23, "PBE0-D3(BJ)": 13.39, "r²SCAN-D4": 13.2, "B2GP-PLYP-D3(BJ)": 13.35, "CCSD(T)": 13.43}, "agreement": "They agree on its sign, and span 0.23 eV (2% of ωB97M-V's).", "of_which_eV": {"zero-point": -0.36, "spin–orbit": 0.0}, "dissociation_energy_of_isoprene⁺_into_these_in_ωB97M-V_eV": 4.68}, {"dissociative attachment": "e⁻ + isoprene → CH3CCH2⁻ + C2H3", "eV": {"ωB97M-V": 4.13, "PBE0-D3(BJ)": 4.23, "r²SCAN-D4": 4.02, "B2GP-PLYP-D3(BJ)": 4.21, "CCSD(T)": 4.15}, "agreement": "They agree on its sign, and span 0.21 eV (5% of ωB97M-V's).", "of_which_eV": {"zero-point": -0.35, "spin–orbit": 0.0}}, {"dissociative attachment": "e⁻ + isoprene → CH3CCH2 + C2H3⁻", "eV": {"ωB97M-V": 4.08, "PBE0-D3(BJ)": 4.17, "r²SCAN-D4": 3.98, "B2GP-PLYP-D3(BJ)": 4.17, "CCSD(T)": 4.14}, "agreement": "They agree on its sign, and span 0.19 eV (5% of ωB97M-V's).", "of_which_eV": {"zero-point": -0.33, "spin–orbit": 0.0}}, {"ion pair": "e⁻ + isoprene → CH3CCH2⁺ + C2H3⁻ + e⁻", "eV": {"ωB97M-V": 11.42, "PBE0-D3(BJ)": 11.68, "r²SCAN-D4": 11.52, "B2GP-PLYP-D3(BJ)": 11.64, "CCSD(T)": 11.7}, "agreement": "They agree on its sign, and span 0.28 eV (2% of ωB97M-V's).", "of_which_eV": {"zero-point": -0.39, "spin–orbit": 0.0}}]}, {"parts": [{"species": "CH3C(CH2)CHCH", "spins": {"CH3C(CH2)CHCH": "doublet", "CH3C(CH2)CHCH⁺": "singlet", "CH3C(CH2)CHCH⁻": "singlet"}, "in_ωB97M-V_eV": {"adiabatic ionisation energy, to CH3C(CH2)CHCH⁺ (rearranged)": 6.72, "adiabatic electron affinity": 1.12}, "notes": ["CH3C(CH2)CHCH⁺ has 1 stretched or broken C–H bond (2.06 Å) and 1 new C–H contact at a bonding distance (1.09 Å).", "In the search's def2-SVP, the lowest form with the neutral's bonds is a triplet 1.7 eV higher, which may not be a minimum."]}, {"species": "H", "name": "hydrogen atom", "spins": {"H": "doublet", "H⁺": "singlet", "H⁻": "singlet"}, "in_ωB97M-V_eV": {"adiabatic ionisation energy": 13.45, "adiabatic electron affinity": 0.76}}], "thresholds": [{"bond dissociation energy at 0 K": "isoprene → CH3C(CH2)CHCH + H", "eV": {"ωB97M-V": 4.72, "PBE0-D3(BJ)": 4.57, "r²SCAN-D4": 4.5, "B2GP-PLYP-D3(BJ)": 4.68, "CCSD(T)": 4.73}, "agreement": "They agree on its sign, and span 0.23 eV (5% of ωB97M-V's).", "of_which_eV": {"zero-point": -0.38, "spin–orbit": 0.0}}, {"dissociative ionisation": "e⁻ + isoprene → CH3C(CH2)CHCH⁺ (rearranged) + H + 2 e⁻", "eV": {"ωB97M-V": 11.43, "PBE0-D3(BJ)": 11.43, "r²SCAN-D4": 11.41, "B2GP-PLYP-D3(BJ)": 11.43, "CCSD(T)": 11.67}, "agreement": "They agree on its sign, and span 0.26 eV (2% of ωB97M-V's).", "of_which_eV": {"zero-point": -0.38, "spin–orbit": 0.0}, "dissociation_energy_of_isoprene⁺_into_these_in_ωB97M-V_eV": 2.88}, {"dissociative ionisation": "e⁻ + isoprene → CH3C(CH2)CHCH + H⁺ + 2 e⁻", "eV": {"ωB97M-V": 18.17, "PBE0-D3(BJ)": 18.2, "r²SCAN-D4": 18.1, "B2GP-PLYP-D3(BJ)": 18.25, "CCSD(T)": 18.33}, "agreement": "They agree on its sign, and span 0.23 eV (1% of ωB97M-V's).", "of_which_eV": {"zero-point": -0.38, "spin–orbit": 0.0}, "dissociation_energy_of_isoprene⁺_into_these_in_ωB97M-V_eV": 9.62}, {"dissociative attachment": "e⁻ + isoprene → CH3C(CH2)CHCH⁻ + H", "eV": {"ωB97M-V": 3.59, "PBE0-D3(BJ)": 3.63, "r²SCAN-D4": 3.6, "B2GP-PLYP-D3(BJ)": 3.64, "CCSD(T)": 3.65}, "agreement": "They agree on its sign, and span 0.06 eV (2% of ωB97M-V's).", "of_which_eV": {"zero-point": -0.42, "spin–orbit": 0.0}}, {"dissociative attachment": "e⁻ + isoprene → CH3C(CH2)CHCH + H⁻", "eV": {"ωB97M-V": 3.95, "PBE0-D3(BJ)": 3.98, "r²SCAN-D4": 3.82, "B2GP-PLYP-D3(BJ)": 4.17, "CCSD(T)": 4.01}, "agreement": "They agree on its sign, and span 0.35 eV (9% of ωB97M-V's).", "of_which_eV": {"zero-point": -0.38, "spin–orbit": 0.0}}, {"ion pair": "e⁻ + isoprene → CH3C(CH2)CHCH⁺ (rearranged) + H⁻ + e⁻", "eV": {"ωB97M-V": 10.67, "PBE0-D3(BJ)": 10.84, "r²SCAN-D4": 10.73, "B2GP-PLYP-D3(BJ)": 10.92, "CCSD(T)": 10.95}, "agreement": "They agree on its sign, and span 0.28 eV (3% of ωB97M-V's).", "of_which_eV": {"zero-point": -0.38, "spin–orbit": 0.0}}]}, {"parts": [{"species": "CH3C(CH2)CCH2", "spins": {"CH3C(CH2)CCH2": "doublet", "CH3C(CH2)CCH2⁺": "singlet", "CH3C(CH2)CCH2⁻": "singlet"}, "in_ωB97M-V_eV": {"adiabatic ionisation energy": 7.2, "adiabatic electron affinity": 0.77}}, {"species": "H", "name": "hydrogen atom", "spins": {"H": "doublet", "H⁺": "singlet", "H⁻": "singlet"}, "in_ωB97M-V_eV": {"adiabatic ionisation energy": 13.45, "adiabatic electron affinity": 0.76}}], "thresholds": [{"bond dissociation energy at 0 K": "isoprene → CH3C(CH2)CCH2 + H", "eV": {"ωB97M-V": 4.23, "PBE0-D3(BJ)": 4.07, "r²SCAN-D4": 3.99, "B2GP-PLYP-D3(BJ)": 4.25, "CCSD(T)": 4.36}, "agreement": "They agree on its sign, and span 0.37 eV (9% of ωB97M-V's).", "of_which_eV": {"zero-point": -0.42, "spin–orbit": 0.0}}, {"dissociative ionisation": "e⁻ + isoprene → CH3C(CH2)CCH2⁺ + H + 2 e⁻", "eV": {"ωB97M-V": 11.43, "PBE0-D3(BJ)": 11.43, "r²SCAN-D4": 11.41, "B2GP-PLYP-D3(BJ)": 11.43, "CCSD(T)": 11.67}, "agreement": "They agree on its sign, and span 0.26 eV (2% of ωB97M-V's).", "of_which_eV": {"zero-point": -0.38, "spin–orbit": 0.0}, "dissociation_energy_of_isoprene⁺_into_these_in_ωB97M-V_eV": 2.88}, {"dissociative ionisation": "e⁻ + isoprene → CH3C(CH2)CCH2 + H⁺ + 2 e⁻", "eV": {"ωB97M-V": 17.69, "PBE0-D3(BJ)": 17.71, "r²SCAN-D4": 17.6, "B2GP-PLYP-D3(BJ)": 17.82, "CCSD(T)": 17.96}, "agreement": "They agree on its sign, and span 0.36 eV (2% of ωB97M-V's).", "of_which_eV": {"zero-point": -0.42, "spin–orbit": 0.0}, "dissociation_energy_of_isoprene⁺_into_these_in_ωB97M-V_eV": 9.14}, {"dissociative attachment": "e⁻ + isoprene → CH3C(CH2)CCH2⁻ + H", "eV": {"ωB97M-V": 3.46, "PBE0-D3(BJ)": 3.47, "r²SCAN-D4": 3.42, "B2GP-PLYP-D3(BJ)": 3.48, "CCSD(T)": 3.53}, "agreement": "They agree on its sign, and span 0.11 eV (3% of ωB97M-V's).", "of_which_eV": {"zero-point": -0.43, "spin–orbit": 0.0}}, {"dissociative attachment": "e⁻ + isoprene → CH3C(CH2)CCH2 + H⁻", "eV": {"ωB97M-V": 3.47, "PBE0-D3(BJ)": 3.49, "r²SCAN-D4": 3.31, "B2GP-PLYP-D3(BJ)": 3.74, "CCSD(T)": 3.63}, "agreement": "They agree on its sign, and span 0.43 eV (12% of ωB97M-V's).", "of_which_eV": {"zero-point": -0.42, "spin–orbit": 0.0}}, {"ion pair": "e⁻ + isoprene → CH3C(CH2)CCH2⁺ + H⁻ + e⁻", "eV": {"ωB97M-V": 10.67, "PBE0-D3(BJ)": 10.84, "r²SCAN-D4": 10.73, "B2GP-PLYP-D3(BJ)": 10.92, "CCSD(T)": 10.95}, "agreement": "They agree on its sign, and span 0.28 eV (3% of ωB97M-V's).", "of_which_eV": {"zero-point": -0.38, "spin–orbit": 0.0}}]}], "notes": ["In ωB97M-V the lowest dissociative ionisation here is e⁻ + isoprene → CH2CHCCH2⁺ + CH3 + 2 e⁻, at 11.23 eV. It's the lowest in the other methods too.", "In ωB97M-V the lowest dissociative attachment here is e⁻ + isoprene → CH2CHC(CH2)2 + H⁻, at 3.05 eV. Another is lower in B2GP-PLYP-D3(BJ)."]}, "structures": [{"species": "isoprene", "spin": "singlet", "starts_relaxed": {"by the learned potential": 32, "by DFT": 1}, "in_ωB97X-D3(BJ)": {"parts": [{"part": "CH2", "count": 1, "distances_Å": {"C–H": [1.094, 1.094]}, "Hirshfeld_charge_e": -0.01}, {"part": "CH", "count": 1, "distances_Å": {"C–C": 1.338, "C–H": 1.097}, "Hirshfeld_charge_e": 0.0}, {"part": "C", "count": 1, "distances_Å": {"C–C": [1.479, 1.508]}, "Hirshfeld_charge_e": -0.02}, {"part": "CH3", "count": 1, "distances_Å": {"C–H": [1.099, 1.102, 1.102]}, "Hirshfeld_charge_e": 0.04}, {"part": "CH2", "count": 1, "distances_Å": {"C–C": 1.342, "C–H": [1.094, 1.095]}, "Hirshfeld_charge_e": -0.01}], "zero_point_energy_eV": 3.112, "atoms_Å": "C 0.000 0.000 0.000; C -0.826 -1.005 -0.315; C -2.302 -0.971 -0.215; C -2.955 0.294 0.282; C -3.017 -2.052 -0.562; H 1.084 -0.108 -0.104; H -0.366 0.962 0.370; H -0.401 -1.947 -0.680; H -4.049 0.190 0.310; H -2.704 1.147 -0.369; H -2.604 0.545 1.296; H -4.109 -2.062 -0.497; H -2.528 -2.963 -0.922"}}, {"species": "isoprene⁺", "spin": "doublet", "⟨S²⟩_in_ωB97M-V": 0.8, "starts_relaxed": {"by the learned potential": 54, "by DFT": 2}, "in_ωB97X-D3(BJ)": {"parts": [{"part": "CH2", "count": 1, "distances_Å": {"C–H": [1.095, 1.095]}, "Hirshfeld_charge_e": 0.31, "Hirshfeld_spin": 0.38}, {"part": "CH", "count": 1, "distances_Å": {"C–C": 1.379, "C–H": 1.095}, "Hirshfeld_charge_e": 0.12, "Hirshfeld_spin": 0.03}, {"part": "C", "count": 1, "distances_Å": {"C–C": [1.425, 1.498]}, "Hirshfeld_charge_e": 0.09, "Hirshfeld_spin": 0.09}, {"part": "CH3", "count": 1, "distances_Å": {"C–H": [1.097, 1.102, 1.102]}, "Hirshfeld_charge_e": 0.16, "Hirshfeld_spin": 0.02}, {"part": "CH2", "count": 1, "distances_Å": {"C–C": 1.403, "C–H": [1.095, 1.095]}, "Hirshfeld_charge_e": 0.32, "Hirshfeld_spin": 0.47}], "zero_point_energy_eV": 3.071, "atoms_Å": "C 0.000 0.000 0.000; C -0.869 -1.021 -0.324; C -2.285 -0.917 -0.203; C -2.972 0.320 0.291; C -3.025 -2.049 -0.576; H 1.081 -0.132 -0.112; H -0.352 0.966 0.376; H -0.454 -1.965 -0.693; H -4.060 0.185 0.328; H -2.753 1.173 -0.371; H -2.621 0.583 1.302; H -4.119 -2.056 -0.514; H -2.527 -2.955 -0.939"}}], "notes_on_the_results": {"doubts": ["ωB97M-V is 0.36 eV from CCSD(T) for e⁻ + isoprene → CH2CHC(CH2)2⁺ (rearranged) + H⁻ + e⁻, so the main value is unsure.", "In the reference determinant of B2GP-PLYP-D3(BJ), CH2CHC(CH2)2 is a mixture of spins (⟨S²⟩ is 0.91, against 0.75 for a pure doublet), which makes B2GP-PLYP-D3(BJ) less sure.", "The methods disagree on the form of CH2CHC(CH2)2⁺: another is lower in B2GP-PLYP-D3(BJ), by up to 0.13 eV."]}, "run_times": ["search over shapes, conformers and spins, with the learned potential OrbMol-v2, 6 runs (8 to 13 atoms): 18 to 46 s each on 4 vCPUs (AMD EPYC).", "ωB97X-D3(BJ) relaxations of a neutral species, with its vibrations, and its single points in four functionals and with spin–orbit coupling, and its ions at that structure, its Hartree–Fock orbitals and its dipole in small fields, in PySCF, 9 runs (1 to 13 atoms): 6 to 1,187 s each on 4 vCPUs (AMD EPYC).", "CCSD(T) in a quadruple-zeta basis, in PySCF, 24 runs (9 to 13 atoms): 29 to 657 s each on 8 vCPUs (AMD EPYC, Intel Xeon).", "search over the ions' shapes, conformers and spins, with the learned potential OrbMol-v2, 8 runs (4 to 13 atoms): 24 to 153 s each on 4 vCPUs (AMD EPYC).", "ωB97X-D3(BJ) relaxations of a cation, with its vibrations, and its single points in four functionals and with spin–orbit coupling, in PySCF, 10 runs (1 to 13 atoms): 4 to 778 s each on 4 vCPUs (AMD EPYC, Intel Xeon).", "ωB97X-D3(BJ) relaxations of an anion, in PySCF (13 atoms): 70 s on 4 vCPUs (AMD EPYC).", "ωB97X-D3(BJ) relaxations of an anion, with its vibrations, and its single points in four functionals and with spin–orbit coupling, in PySCF, 8 runs (1 to 12 atoms): 4 to 705 s each on 4 vCPUs (AMD EPYC).", "CCSD(T) in a quadruple-zeta basis, in PySCF, 12 runs (1 to 8 atoms): 4 to 129 s each on 4 vCPUs (AMD EPYC)."]}